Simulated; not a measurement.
{"film": "amorphous InGaZnO₄ (cooled at 270 K/ps)", "defect": "an oxygen vacancy", "method": "Plane-wave PAW DFT in VASP 6.6.1, with the potentials In_d, Ga_d_GW, Zn, O and H, at 450 eV, in a periodic amorphous cell of about 72 metal atoms, made self-consistent at the one k-point (¼, ¼, ¼). Each run begins with a rough one in PBEsol, which in a charged cell gives a BRMIX warning, as it starts from neutral atoms. Every run is a single point at a structure that r²SCAN relaxed in our DFT code, in a cell that a learned potential had quenched. A defect's structure is a minimum from a search about one site. It needn't be the lowest there, nor its charge the stable one. The cell has one defect for about 100 O, and a uniform background cancels any charge. Its O are matched to the perfect film's by the least movement, which also names any vacant site, and a distance from the defect is from the nearest of that site and its H. r²SCAN and LAK are meta-GGAs, and HSE06 is a screened hybrid. A quadrupole coupling, as NMR sees it, is C_Q = eQV_zz/h, where V_zz is the largest principal value in size of the electric field gradient at the nucleus, with the atoms at rest and no spin. η is that tensor's asymmetry, from 0 to 1, and near 1 the sign of C_Q means little. Q is 2.85783 for ²H, −25.58 for ¹⁷O, 772 for ¹¹⁵In, 107 for ⁷¹Ga and 122 for ⁶⁷Zn, in mb (Pyykkö, Mol. Phys. 116, 1328, 2018), the last good to 8%. The cores are frozen, so their polarisation is left out. The atoms described are any H, any hydroxyl's O, the nearest metal to any H on metal and, where electrons are trapped, the nearby metal or pair of metals whose spheres gain most s electrons in r²SCAN. Beside an H, those must also match the metals that hold the electrons in our DFT code. If that leaves no O or no metal, the most changed one is added, which is that within 4 Å whose 1s level the defect moves most, up or down. In, Ga and Zn count as bonded to O within 2.65, 2.35 and 2.5 Å, and to H within 2.45, 2.2 and 2.25, and H to O within 1.3.", "film's_making": "The film is modelled by 8 cubic, periodic and stoichiometric cells of 168 atoms, with no surface and no hydrogen of their own. A learned potential cooled each from a melt, at 270 K/ps from 1,900 to 700 K, at no pressure. r²SCAN relaxed the cells to zero pressure, though a cube keeps a shear stress of about 1 GPa, and aged them: it put a vacancy (neutral, and +2) or a proton at each O, or a hydride beside each metal atom, relaxed, undid that and relaxed again, and kept any form that was over 0.04 eV lower with no O–O or metal–metal bond. A wider search can still find lower ones. A sputtered or ALD film isn't made so, and its structure may differ.", "known_errors": "Against PySCF's r²SCAN with all electrons in 11 small molecules, the gradients at In, Ga and Zn were on average 10 to 12% too small with the usual potentials, and 2 to 4% with semicore ones, which free the next s and p shells. With either they were about 4% too small at O, and 3% too large at H. In four cells of amorphous InGaZnO₄, semicore potentials raised In's by 10%, Ga's by 9% and Zn's by 4%. No value here is corrected for that. In five defects' cells with the usual potentials, a cutoff of 600 eV or four k-points moved an element's in r²SCAN by under 1% on average. No larger cell was tried, and no second code has repeated a film.", "lab_check": "Against seven measured couplings of Zn, Ga and O in crystalline oxides and hydroxides, r²SCAN's median miss was 20%, which misses our bar of 15%, LAK's 20% and HSE06's 18%. r²SCAN's were 20 to 26% too small at three Ga, 43% at the one Zn, and up to 17% too large at three O. With semicore potentials, which we tried afterwards, its median miss was 18%. We found none at In or H, or in a film.", "series": "Quadrupole couplings: oxygen vacancies in amorphous InGaZnO₄ (cooled at 270 K/ps)", "cell": {"name": "cell 6, site 100", "atoms_with_no_defect": "In24 Ga24 Zn24 O96", "side_Å": 12.91, "film's_density_g/cm³": 5.75}, "charge": "0", "metals_about_the_vacant_site_in_the_perfect_film": "In2GaZn", "atoms_within_4_Å_of_the_defect_or_described_below,_by_their_numbers_in_this_cell,_xyz_in_Å": "the vacant site: 0.00 0.00 0.00; Ga 29: 1.30 0.78 -0.32; Zn 64: -1.34 0.33 1.76; In 7: 1.04 -1.71 1.03; O 112: -0.13 1.83 1.76; O 121: -0.96 -1.61 1.71; O 74: 1.51 -0.16 -2.15; O 108: -0.11 -2.35 -1.42; In 9: -0.72 -0.77 -2.60; O 81: 0.91 2.47 -1.18; O 142: 2.86 1.00 0.68; O 95: -1.80 2.48 -0.51; Ga 34: -0.74 2.51 -2.02; O 106: -2.63 -0.90 -1.81; O 97: 1.68 -0.68 2.86; Zn 69: 1.77 -2.20 -2.14; O 161: -0.95 1.16 -3.23; O 157: 2.56 -2.55 -0.37; Zn 59: -1.04 3.38 1.04; O 109: -3.14 1.24 1.56; Ga 32: 3.24 0.07 2.28", "about_this_form": ["In r²SCAN this form's highest filled level lies 0.3 to 0.7 eV under the conduction edge. "], "nuclei": [{"nucleus": "¹⁷O of atom 74", "is": "the most changed O within 4 Å", "neighbours_(and_how_many_O_each_metal_has)": "Ga at 1.86 Å (4 O), Zn at 2.05 Å (5 O), Ga at 2.06 Å (3 O), In at 2.36 Å (5 O)", "from_the_defect_Å": 2.63, "in_the_perfect_film": "Ga at 1.81 Å (4 O), Zn at 1.95 Å (5 O), In at 2.14 Å (5 O)", "moved_from_there_Å": 0.21, "in_the_perfect_film_in_r²SCAN": {"C_Q_MHz": -4.02, "η": 0.81}, "C_Q_MHz": {"r²SCAN": 2.72, "LAK": 2.54, "HSE06": 2.77}, "η": {"r²SCAN": 0.67, "LAK": 0.62, "HSE06": 0.64}}, {"nucleus": "⁷¹Ga of atom 29", "is": "a metal with a share of the trapped electrons", "neighbours": "O at 1.87, 1.93 and 2.06 Å; nearest metal In at 2.85 Å", "from_the_defect_Å": 1.55, "in_the_perfect_film": "O at 1.81, 1.83, 1.86 and 1.93 Å; nearest metal Zn at 2.98 Å", "moved_from_there_Å": 0.9, "s_electrons_gained_in_r²SCAN": 0.11, "in_the_perfect_film_in_r²SCAN": {"C_Q_MHz": 17.4, "η": 0.64}, "C_Q_MHz": {"r²SCAN": 23.3, "LAK": 24.3, "HSE06": 24.3}, "η": {"r²SCAN": 0.09, "LAK": 0.2, "HSE06": 0.15}}, {"nucleus": "¹¹⁵In of atom 7", "is": "a metal with a share of the trapped electrons", "neighbours": "O at 2.11, 2.19, 2.23 and 2.33 Å; nearest metal Ga at 2.85 Å", "from_the_defect_Å": 2.25, "in_the_perfect_film": "O at 2.10, 2.14, 2.21, 2.27, 2.33 and 2.45 Å; nearest metal In at 3.15 Å", "moved_from_there_Å": 0.23, "s_electrons_gained_in_r²SCAN": 0.09, "in_the_perfect_film_in_r²SCAN": {"C_Q_MHz": -238, "η": 0.35}, "C_Q_MHz": {"r²SCAN": -183, "LAK": -176, "HSE06": -192}, "η": {"r²SCAN": 0.33, "LAK": 0.48, "HSE06": 0.41}}], "other_atoms_within_4_Å": {"columns": "the atom (and its neighbours), its distance from the defect in Å, C_Q in MHz in the perfect film in r²SCAN, the same here in r²SCAN, LAK and HSE06, and η here in r²SCAN", "rows": ["Zn 64 (4 O, was 5 O) 2.23 21.2 28.0 28.7 28.5 0.60", "O 112 (InZn2, was InGaZn2) 2.54 -2.89 -3.92 -3.67 -4.14 0.87", "O 121 (In2Zn2) 2.54 4.62 4.86 4.48 5.03 0.75", "O 108 (In2Zn, was In3Zn) 2.74 2.37 -3.03 -2.84 -3.23 0.35", "In 9 (5 O) 2.80 354 -291 -291 -308 0.92", "O 81 (InGa2) 2.88 5.53 5.95 5.59 6.15 0.34", "O 142 (InGa2) 3.11 -4.40 4.70 4.33 4.90 0.87", "O 95 (Ga2Zn) 3.11 5.09 5.08 4.84 5.21 0.45", "Ga 34 (4 O) 3.31 15.3 15.8 15.7 16.3 0.40", "O 106 (InGaZn) 3.31 5.14 4.62 4.20 4.87 0.45", "O 97 (InGaZn) 3.38 5.50 5.24 4.83 5.46 0.39", "Zn 69 (5 O) 3.54 27.0 14.3 14.7 -14.2 0.93", "O 161 (InGaZn) 3.56 4.95 5.04 4.68 5.24 0.32", "O 157 (In2Zn2) 3.63 -3.85 -3.16 -3.00 -3.26 0.19", "Zn 59 (4 O) 3.69 24.6 24.1 24.6 24.6 0.72", "O 109 (Ga2Zn2) 3.72 2.97 2.63 2.45 2.73 0.77", "Ga 32 (4 O) 3.96 18.6 11.9 11.8 12.4 0.93"]}, "run_times": ["r²SCAN ground state, with core levels and field gradients, in VASP, 2 runs (167 to 168 atoms): 670 to 802 s each on 16 vCPUs (Intel Xeon).", "LAK ground state, with core levels and field gradients, in VASP (167 atoms): 935 s on 16 vCPUs (AMD EPYC).", "HSE06 ground state, with core levels and field gradients, in VASP (167 atoms): 3,634 s on 16 vCPUs (AMD EPYC)."]}